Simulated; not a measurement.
{"series": "dissociative adsorption, as the strain changes (reaction: PH₃(g) → PH₂* + H*; crystal: Si₀.₇₅Ge₀.₂₅; face: (001)-2×1; cover of the other sites: none; at the two atoms of one dimer (bare Si and bare Si))", "what_changes": "the strain", "about": "These values are gathered from the members' own records, and the series may have further members that aren't given here. A pair of members is compared in the methods that have both. The methods disagree on it if two put it in opposite orders, each by more than any stated margin, and it's otherwise too close to tell if one is within that margin. Signs are counted likewise. A percentage is null where the mean size is within the margin. Agreement between methods doesn't show that they're right.", "quantities": [{"quantity": "the barrier from the lowest earlier minimum on the surface to the saddle, in eV", "methods_and_checks": ["Plane-wave PAW DFT on slabs in the DFT code, with no zero-point terms. A learned potential proposed the structures, r²SCAN+rVV10 converged them, and any other method is a single point on those. This sort of step missed our check against measurements. Against 3 measured activation energies of hydrides' and HCl's sticking on Si(001) and Ge(001), with zero-point terms added and the lowest of our mechanisms for each, r²SCAN+rVV10 was off by 0.33 eV on average (98% of their mean size), and too low in each. On the same structures the error was 0.26 eV (77%) in HSE06-D3(BJ), 0.21 eV (62%) in rev-vdW-DF2, 0.19 eV (57%) in RPBE. An apparent activation energy of sticking is only a rough measure of the saddle's energy from the gas. RPBE has no dispersion term, so can put a state that dispersion binds, as it does a large adsorbed molecule, far too high. The methods' agreement is therefore also counted without it."], "members": [{"member": "that of growth on Si", "r²SCAN+rVV10": 0.88, "HSE06-D3(BJ)": 0.97, "rev-vdW-DF2": 0.86, "RPBE": 0.81}, {"member": "none", "r²SCAN+rVV10": 0.87, "HSE06-D3(BJ)": 0.95, "rev-vdW-DF2": 0.85, "RPBE": 0.8}], "agreement": {"margin": 0.03, "all methods but RPBE": {"on_each_member's_sign": {"agree": 2, "disagree": 0}, "on_each_pair's_order": {"agree": 0, "disagree": 0, "too_close_to_tell": 1}}, "all methods": {"on_each_member's_sign": {"agree": 2, "disagree": 0}, "on_each_pair's_order": {"agree": 0, "disagree": 0, "too_close_to_tell": 1}}, "HSE06-D3(BJ) against r²SCAN+rVV10": {"on_each_member's_sign": {"agree": 2, "disagree": 0}, "on_each_pair's_order": {"agree": 0, "disagree": 0, "too_close_to_tell": 1}, "mean_difference": 0.085, "mean_absolute_difference_as_percent_of_the_mean_size": 9.7, "mean_absolute_difference_in_changes_between_members_as_percent_of_their_mean_size": null}, "rev-vdW-DF2 against r²SCAN+rVV10": {"on_each_member's_sign": {"agree": 2, "disagree": 0}, "on_each_pair's_order": {"agree": 0, "disagree": 0, "too_close_to_tell": 1}, "mean_difference": -0.02, "mean_absolute_difference_as_percent_of_the_mean_size": 2.3, "mean_absolute_difference_in_changes_between_members_as_percent_of_their_mean_size": null}, "RPBE against r²SCAN+rVV10": {"on_each_member's_sign": {"agree": 2, "disagree": 0}, "on_each_pair's_order": {"agree": 0, "disagree": 0, "too_close_to_tell": 1}, "mean_difference": -0.07, "mean_absolute_difference_as_percent_of_the_mean_size": 8.0, "mean_absolute_difference_in_changes_between_members_as_percent_of_their_mean_size": null}}}, {"quantity": "the largest rise on the whole way from the reactants to the products, any desorption included, in eV", "methods_and_checks": ["Plane-wave PAW DFT on slabs in the DFT code, with no zero-point terms. A learned potential proposed the structures, r²SCAN+rVV10 converged them, and any other method is a single point on those. This sort of step missed our check against measurements. Against 3 measured activation energies of hydrides' and HCl's sticking on Si(001) and Ge(001), with zero-point terms added and the lowest of our mechanisms for each, r²SCAN+rVV10 was off by 0.33 eV on average (98% of their mean size), and too low in each. On the same structures the error was 0.26 eV (77%) in HSE06-D3(BJ), 0.21 eV (62%) in rev-vdW-DF2, 0.19 eV (57%) in RPBE. An apparent activation energy of sticking is only a rough measure of the saddle's energy from the gas. RPBE has no dispersion term, so can put a state that dispersion binds, as it does a large adsorbed molecule, far too high. The methods' agreement is therefore also counted without it."], "members": [{"member": "that of growth on Si", "r²SCAN+rVV10": 0.88, "HSE06-D3(BJ)": 0.97, "rev-vdW-DF2": 0.86, "RPBE": 0.81}, {"member": "none", "r²SCAN+rVV10": 0.87, "HSE06-D3(BJ)": 0.95, "rev-vdW-DF2": 0.85, "RPBE": 0.8}], "agreement": {"margin": 0.03, "all methods but RPBE": {"on_each_member's_sign": {"agree": 2, "disagree": 0}, "on_each_pair's_order": {"agree": 0, "disagree": 0, "too_close_to_tell": 1}}, "all methods": {"on_each_member's_sign": {"agree": 2, "disagree": 0}, "on_each_pair's_order": {"agree": 0, "disagree": 0, "too_close_to_tell": 1}}, "HSE06-D3(BJ) against r²SCAN+rVV10": {"on_each_member's_sign": {"agree": 2, "disagree": 0}, "on_each_pair's_order": {"agree": 0, "disagree": 0, "too_close_to_tell": 1}, "mean_difference": 0.085, "mean_absolute_difference_as_percent_of_the_mean_size": 9.7, "mean_absolute_difference_in_changes_between_members_as_percent_of_their_mean_size": null}, "rev-vdW-DF2 against r²SCAN+rVV10": {"on_each_member's_sign": {"agree": 2, "disagree": 0}, "on_each_pair's_order": {"agree": 0, "disagree": 0, "too_close_to_tell": 1}, "mean_difference": -0.02, "mean_absolute_difference_as_percent_of_the_mean_size": 2.3, "mean_absolute_difference_in_changes_between_members_as_percent_of_their_mean_size": null}, "RPBE against r²SCAN+rVV10": {"on_each_member's_sign": {"agree": 2, "disagree": 0}, "on_each_pair's_order": {"agree": 0, "disagree": 0, "too_close_to_tell": 1}, "mean_difference": -0.07, "mean_absolute_difference_as_percent_of_the_mean_size": 8.0, "mean_absolute_difference_in_changes_between_members_as_percent_of_their_mean_size": null}}}, {"quantity": "the saddle's energy from the gas, in eV", "methods_and_checks": ["Plane-wave PAW DFT on slabs in the DFT code, with no zero-point terms. A learned potential proposed the structures, r²SCAN+rVV10 converged them, and any other method is a single point on those. This sort of step missed our check against measurements. Against 3 measured activation energies of hydrides' and HCl's sticking on Si(001) and Ge(001), with zero-point terms added and the lowest of our mechanisms for each, r²SCAN+rVV10 was off by 0.33 eV on average (98% of their mean size), and too low in each. On the same structures the error was 0.26 eV (77%) in HSE06-D3(BJ), 0.21 eV (62%) in rev-vdW-DF2, 0.19 eV (57%) in RPBE. An apparent activation energy of sticking is only a rough measure of the saddle's energy from the gas. RPBE has no dispersion term, so can put a state that dispersion binds, as it does a large adsorbed molecule, far too high. The methods' agreement is therefore also counted without it."], "members": [{"member": "that of growth on Si", "r²SCAN+rVV10": -0.52, "HSE06-D3(BJ)": -0.56, "rev-vdW-DF2": -0.36, "RPBE": 0.05}, {"member": "none", "r²SCAN+rVV10": -0.54, "HSE06-D3(BJ)": -0.57, "rev-vdW-DF2": -0.38, "RPBE": 0.02}], "agreement": {"margin": 0.03, "all methods but RPBE": {"on_each_member's_sign": {"agree": 2, "disagree": 0}, "on_each_pair's_order": {"agree": 0, "disagree": 0, "too_close_to_tell": 1}}, "all methods": {"on_each_member's_sign": {"agree": 0, "disagree": 1, "too_close_to_tell": 1}, "on_each_pair's_order": {"agree": 0, "disagree": 0, "too_close_to_tell": 1}}, "HSE06-D3(BJ) against r²SCAN+rVV10": {"on_each_member's_sign": {"agree": 2, "disagree": 0}, "on_each_pair's_order": {"agree": 0, "disagree": 0, "too_close_to_tell": 1}, "mean_difference": -0.035, "mean_absolute_difference_as_percent_of_the_mean_size": 6.6, "mean_absolute_difference_in_changes_between_members_as_percent_of_their_mean_size": null}, "rev-vdW-DF2 against r²SCAN+rVV10": {"on_each_member's_sign": {"agree": 2, "disagree": 0}, "on_each_pair's_order": {"agree": 0, "disagree": 0, "too_close_to_tell": 1}, "mean_difference": 0.16, "mean_absolute_difference_as_percent_of_the_mean_size": 30.2, "mean_absolute_difference_in_changes_between_members_as_percent_of_their_mean_size": null}, "RPBE against r²SCAN+rVV10": {"on_each_member's_sign": {"agree": 0, "disagree": 1, "too_close_to_tell": 1}, "on_each_pair's_order": {"agree": 0, "disagree": 0, "too_close_to_tell": 1}, "mean_difference": 0.565, "mean_absolute_difference_as_percent_of_the_mean_size": 106.6, "mean_absolute_difference_in_changes_between_members_as_percent_of_their_mean_size": null}}}, {"quantity": "the adsorption energy, in eV", "methods_and_checks": ["Plane-wave PAW DFT on slabs in the DFT code, with no zero-point terms. A learned potential proposed the structures, r²SCAN+rVV10 converged them, and any other method is a single point on those. This sort of step missed our check against measurements. Against 3 measured activation energies of hydrides' and HCl's sticking on Si(001) and Ge(001), with zero-point terms added and the lowest of our mechanisms for each, r²SCAN+rVV10 was off by 0.33 eV on average (98% of their mean size), and too low in each. On the same structures the error was 0.26 eV (77%) in HSE06-D3(BJ), 0.21 eV (62%) in rev-vdW-DF2, 0.19 eV (57%) in RPBE. An apparent activation energy of sticking is only a rough measure of the saddle's energy from the gas. RPBE has no dispersion term, so can put a state that dispersion binds, as it does a large adsorbed molecule, far too high. The methods' agreement is therefore also counted without it."], "members": [{"member": "that of growth on Si", "r²SCAN+rVV10": -1.4, "HSE06-D3(BJ)": -1.53, "rev-vdW-DF2": -1.22, "RPBE": -0.76}, {"member": "none", "r²SCAN+rVV10": -1.41, "HSE06-D3(BJ)": -1.52, "rev-vdW-DF2": -1.23, "RPBE": -0.79}], "agreement": {"margin": 0.03, "all methods but RPBE": {"on_each_member's_sign": {"agree": 2, "disagree": 0}, "on_each_pair's_order": {"agree": 0, "disagree": 0, "too_close_to_tell": 1}}, "all methods": {"on_each_member's_sign": {"agree": 2, "disagree": 0}, "on_each_pair's_order": {"agree": 0, "disagree": 0, "too_close_to_tell": 1}}, "HSE06-D3(BJ) against r²SCAN+rVV10": {"on_each_member's_sign": {"agree": 2, "disagree": 0}, "on_each_pair's_order": {"agree": 0, "disagree": 0, "too_close_to_tell": 1}, "mean_difference": -0.12, "mean_absolute_difference_as_percent_of_the_mean_size": 8.5, "mean_absolute_difference_in_changes_between_members_as_percent_of_their_mean_size": null}, "rev-vdW-DF2 against r²SCAN+rVV10": {"on_each_member's_sign": {"agree": 2, "disagree": 0}, "on_each_pair's_order": {"agree": 0, "disagree": 0, "too_close_to_tell": 1}, "mean_difference": 0.18, "mean_absolute_difference_as_percent_of_the_mean_size": 12.8, "mean_absolute_difference_in_changes_between_members_as_percent_of_their_mean_size": null}, "RPBE against r²SCAN+rVV10": {"on_each_member's_sign": {"agree": 2, "disagree": 0}, "on_each_pair's_order": {"agree": 0, "disagree": 0, "too_close_to_tell": 1}, "mean_difference": 0.63, "mean_absolute_difference_as_percent_of_the_mean_size": 44.8, "mean_absolute_difference_in_changes_between_members_as_percent_of_their_mean_size": null}}}, {"quantity": "the reaction energy, in eV", "methods_and_checks": ["Plane-wave PAW DFT on slabs in the DFT code, with no zero-point terms. A learned potential proposed the structures, r²SCAN+rVV10 converged them, and any other method is a single point on those. This sort of step missed our check against measurements. Against 3 measured activation energies of hydrides' and HCl's sticking on Si(001) and Ge(001), with zero-point terms added and the lowest of our mechanisms for each, r²SCAN+rVV10 was off by 0.33 eV on average (98% of their mean size), and too low in each. On the same structures the error was 0.26 eV (77%) in HSE06-D3(BJ), 0.21 eV (62%) in rev-vdW-DF2, 0.19 eV (57%) in RPBE. An apparent activation energy of sticking is only a rough measure of the saddle's energy from the gas. RPBE has no dispersion term, so can put a state that dispersion binds, as it does a large adsorbed molecule, far too high. The methods' agreement is therefore also counted without it."], "members": [{"member": "that of growth on Si", "r²SCAN+rVV10": -2.32, "HSE06-D3(BJ)": -2.35, "rev-vdW-DF2": -2.06, "RPBE": -1.67}, {"member": "none", "r²SCAN+rVV10": -2.33, "HSE06-D3(BJ)": -2.36, "rev-vdW-DF2": -2.08, "RPBE": -1.7}], "agreement": {"margin": 0.03, "all methods but RPBE": {"on_each_member's_sign": {"agree": 2, "disagree": 0}, "on_each_pair's_order": {"agree": 0, "disagree": 0, "too_close_to_tell": 1}}, "all methods": {"on_each_member's_sign": {"agree": 2, "disagree": 0}, "on_each_pair's_order": {"agree": 0, "disagree": 0, "too_close_to_tell": 1}}, "HSE06-D3(BJ) against r²SCAN+rVV10": {"on_each_member's_sign": {"agree": 2, "disagree": 0}, "on_each_pair's_order": {"agree": 0, "disagree": 0, "too_close_to_tell": 1}, "mean_difference": -0.03, "mean_absolute_difference_as_percent_of_the_mean_size": 1.3, "mean_absolute_difference_in_changes_between_members_as_percent_of_their_mean_size": null}, "rev-vdW-DF2 against r²SCAN+rVV10": {"on_each_member's_sign": {"agree": 2, "disagree": 0}, "on_each_pair's_order": {"agree": 0, "disagree": 0, "too_close_to_tell": 1}, "mean_difference": 0.255, "mean_absolute_difference_as_percent_of_the_mean_size": 11.0, "mean_absolute_difference_in_changes_between_members_as_percent_of_their_mean_size": null}, "RPBE against r²SCAN+rVV10": {"on_each_member's_sign": {"agree": 2, "disagree": 0}, "on_each_pair's_order": {"agree": 0, "disagree": 0, "too_close_to_tell": 1}, "mean_difference": 0.64, "mean_absolute_difference_as_percent_of_the_mean_size": 27.5, "mean_absolute_difference_in_changes_between_members_as_percent_of_their_mean_size": null}}}]}